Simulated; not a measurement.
{"formula": "Cs2Sr2AsP", "space_group": "P4mm", "property": "spin–orbit splittings at the band edges", "method": {"name": "r²SCAN with spin–orbit coupling", "program": "dft", "known_error": "In our tests on 11 semiconductors with no atom heavier than tellurium, r²SCAN's split-off energies were typically 5% under the measured ones (in Carrier and Wei, arXiv:cond-mat/0403409), while its gaps are usually too narrow, and its spin splittings have had only one test against measurement (Sakano et al., arXiv:1205.3005)."}, "notes": ["The bands, and so the gap, were made self-consistent with spin–orbit coupling, with no atom moved.", "Coordinates of k are in the reciprocal axes of the conventional cell.", "The remaining notes are on the crystal's structure and ground state.", "The gap in r²SCAN+rVV10 is typically 20 to 30% too narrow, by our tests."], "values": {"r²SCAN_gap_without_the_coupling_eV": 1.64, "r²SCAN_gap_with_the_coupling_eV": 1.63, "valence_top_at": "near k = (0.48, 0.48, 0)", "conduction_bottom_at": "Γ", "valence_spin_splitting_meV": 8, "valence_spin_splitting_coefficient_α_eV_Å": 0.11, "conduction_spin_splitting_meV": 0, "conduction_spin_splitting_coefficient_α_eV_Å": "under 0.05"}, "structure": {"cell": {"a": 5.379, "c": 8.151}, "sites": [["Cs", "1a", 0, 0, 0], ["Cs", "1b", 0.5, 0.5, 0.2399], ["Sr", "2c", 0.5, 0, 0.626], ["As", "1a", 0, 0, 0.4342], ["P", "1b", 0.5, 0.5, 0.8034]], "relaxed_in": "r²SCAN+rVV10", "starting_structure": "a calculated one from the Open Quantum Materials Database"}, "ground_state": {"method": "r²SCAN+rVV10", "program": "dft", "energy_above_hull_meV_per_atom": 1, "magnetic_order": "none"}, "notes_on_the_results": {"notes": ["Without the coupling, neither edge is a threefold level that lies clear of the other bands, so no split-off energy is given.", "Spins at the valence edge: the band's two branches lie 7.5 meV apart. The edge lies 0.034 Å⁻¹ from M, where time reversal makes them meet, and 1.7 meV higher than the band there. Near M they part by 2αk, with a linear coefficient α of 0.11 eV Å across [0 0 1] and next to nothing along it. The spins circle round the point at right angles to k, in Rashba's pattern. Their component along any one axis makes up at most 50% of their squared length, with each direction of k weighted by its splitting squared. Rashba's pattern makes up 100% of the spins' squared length, with the same weights.", "Spins at the conduction edge: the band's two branches lie within 1 meV of each other. Near Γ they have no splitting that is linear in k, or one with a coefficient under 0.05 eV Å. The fit gives about 0.008, which is too small to be resolved here."]}, "run_times": {"this_property": ["r²SCAN single point, 2 runs (6 atoms): 5 s (36 k-points) and 15 s (150 k-points) on 4 vCPUs.", "r²SCAN single point with band energies, 2 runs (6 atoms, 36 k-points): 7 s (bands at 6 k-points) and 18 s (bands at 46 k-points) on 4 vCPUs.", "r²SCAN+SOC single point with band energies (6 atoms, 36 k-points, with a search for the band edges over many further k-points): 12 s on 16 vCPUs (AMD EPYC).", "Together these used 6.2 vCPU-minutes."]}}